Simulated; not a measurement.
{"material": "amorphous B₂O₃ on SiGe", "family": "amorphous insulators on silicon, germanium and other cubic channels", "design": {"channel": "SiGe", "host": "B", "guest": null, "share": 0.3, "nitrogen": 0}, "what": "one periodic stack of amorphous B₂O₃ and SiGe(001), with two interfaces", "formula": "B60Ge44O106Si44", "method": "A stack is periodic, with two abrupt interfaces on SiGe(001), and has no native oxide, interlayer, hydrogen or fixed charge. The insulator has just enough extra anions to take the electrons of the faces' cut bonds. The channel is an unstrained, ordered cell of eight atoms, and not a random alloy. The insulator was melted and quenched between the faces by the learned potential PET-MAD, with every mass set to 25 u, under restraints that keep the channel whole, its back bonds free of anions, the anions apart and the film unpolarised. Then r²SCAN relaxed it for up to about eight steps at one k-point, with the channel's inner planes held, and lined up the two sides by the potentials at their atoms. The insulator's edges are medians over 6 cells of the glass alone, which PET-MAD quenched and r²SCAN relaxed. They are from PBE0 with 1/ε∞ of exact exchange, in one snapshot of PET-MAD's zero-point and 300 K vibrations. The channel's edges are HSE06's at r²SCAN's lattice, with the valence edge raised as spin–orbit coupling raises r²SCAN's. The code is our DFT code, but for the channel's lattice and spin–orbit shift and the glass's ε∞, which are VASP's.", "check_against_measurements": {"summary": "This method failed its check, against internal photoemission from one group on 12 channels and photoemission from seven groups on silicon. Between channels, a change in the insulator's conduction edge over the channel's valence edge was 0.68 eV off (root mean square), where 0.5 was allowed and predicting no change gives 0.70. A change of insulator was 0.69 eV off for electrons, against 0.64, and 0.87 for holes, against 0.92. Without silica, both were about twice as far off as predicting no change. Against internal photoemission, the conduction edges of insulators other than silica lay 0.5 eV too low on silicon, on average, and 0.5 eV too high on germanium. Barriers for holes were 0.7 eV too high on average, and Al₂O₃'s and HfO₂'s on silicon 0.9 to 2.3 eV too high. Nine of the alloy channels weren't compared, SiGe among them. The channel's gap, which the barrier for electrons subtracts, is unchecked, as are the density, the permittivity and the bonds.", "properties": {}}, "caveats": ["The potential feels no long-range field, and it sets where the ions near the interface end up, and so the interface's dipole. Melting eight pairs again in r²SCAN moved their mean barriers by up to 0.7 eV, and the standard errors leave that out.", "A stack has a gap if r²SCAN gives it over 0.3 eV at its one k-point. The others are averaged in, and the mean is unsound if they are the majority.", "By our own rule, a cell is partly crystallised if its cations' strongest Bragg peak is over half a perfect crystal's. Glassy ones have 0.15 to 0.4 of it, and some lie between.", "The hybrid's gaps of these glasses can miss those of real films by about 2 eV either way. Silica's is 9.9 eV against a measured 8.9 (Afanas'ev and Stesmans, 2000)."], "this_stack": {"electron_barrier_ev": 3.961, "hole_barrier_ev": 5.542, "r2scan_gap_at_one_k_point_ev": 1.17}, "mean_of_all_stacks": {"electron_barrier_ev": 4.162, "hole_barrier_ev": 5.341, "percent_with_a_gap": 90.0}, "partly_crystallised": false, "strongest_bragg_peak_of_the_cations": 0.129, "mean_atom_of_the_channel_faces": {"bonds_to_insulator_anions": 2.0, "bonds_to_insulator_cations": 0.0, "bonds_along_the_face": 0.0, "share_with_under_four_bonds": 0.0}, "largest_force_left_ev_angstrom": 0.217, "quench_ps": 13.8, "structure_from_learned_potential": {"lattice_angstrom": [[11.106, 0.0, 0.0], [0.0, 11.106, 0.0], [0.0, 0.0, 34.321]], "sites_fractional": [["Si", 0.0514, 0.027, 0.4082], ["Ge", 0.2544, 0.2449, 0.3953], ["Si", 0.0346, 0.5154, 0.4053], ["Ge", 0.2397, 0.7273, 0.4024], ["Si", 0.5338, 0.0171, 0.4038], ["Ge", 0.742, 0.2252, 0.4042], ["Si", 0.4667, 0.4469, 0.4084], ["Ge", 0.7625, 0.7486, 0.4017], ["Si", 0.124, 0.3784, 0.3613], ["Ge", 0.3926, 0.1166, 0.3617], ["Si", 0.128, 0.8763, 0.3648], ["Ge", 0.3893, 0.6106, 0.3667], ["Si", 0.6197, 0.3678, 0.3662], ["Ge", 0.8932, 0.116, 0.3666], ["Si", 0.6331, 0.8777, 0.3634], ["Ge", 0.8922, 0.619, 0.3643], ["Si", 0.0015, 0.2496, 0.3239], ["Ge", 0.251, 0.999, 0.3235], ["Si", 0.0053, 0.7527, 0.3239], ["Ge", 0.2517, 0.5041, 0.3231], ["Si", 0.506, 0.2504, 0.3226], ["Ge", 0.7548, 0.0037, 0.3238], ["Si", 0.5053, 0.7486, 0.3257], ["Ge", 0.7474, 0.4996, 0.3261], ["Si", 0.1223, 0.125, 0.2831], ["Ge", 0.3778, 0.375, 0.2831], ["Si", 0.1223, 0.625, 0.2831], ["Ge", 0.3778, 0.875, 0.2831], ["Si", 0.6223, 0.125, 0.2831], ["Ge", 0.8778, 0.375, 0.2831], ["Si", 0.6223, 0.625, 0.2831], ["Ge", 0.8778, 0.875, 0.2831], ["Si", 0.0027, 0.0, 0.2427], ["Ge", 0.2472, 0.25, 0.2427], ["Si", 0.0027, 0.5, 0.2427], ["Ge", 0.2472, 0.75, 0.2427], ["Si", 0.5027, 0.0, 0.2427], ["Ge", 0.7472, 0.25, 0.2427], ["Si", 0.5027, 0.5, 0.2427], ["Ge", 0.7472, 0.75, 0.2427], ["Si", 0.1223, 0.375, 0.2022], ["Ge", 0.3778, 0.125, 0.2022], ["Si", 0.1223, 0.875, 0.2022], ["Ge", 0.3778, 0.625, 0.2022], ["Si", 0.6223, 0.375, 0.2022], ["Ge", 0.8778, 0.125, 0.2022], ["Si", 0.6223, 0.875, 0.2022], ["Ge", 0.8778, 0.625, 0.2022], ["Si", 0.0027, 0.25, 0.1618], ["Ge", 0.2472, 0.0, 0.1618], ["Si", 0.0027, 0.75, 0.1618], ["Ge", 0.2472, 0.5, 0.1618], ["Si", 0.5027, 0.25, 0.1618], ["Ge", 0.7472, 0.0, 0.1618], ["Si", 0.5027, 0.75, 0.1618], ["Ge", 0.7472, 0.5, 0.1618], ["Si", 0.1223, 0.125, 0.1213], ["Ge", 0.3778, 0.375, 0.1213], ["Si", 0.1223, 0.625, 0.1213], ["Ge", 0.3778, 0.875, 0.1213], ["Si", 0.6223, 0.125, 0.1213], ["Ge", 0.8778, 0.375, 0.1213], ["Si", 0.6223, 0.625, 0.1213], ["Ge", 0.8778, 0.875, 0.1213], ["Si", 0.0043, 0.9984, 0.0832], ["Ge", 0.2504, 0.25, 0.0813], ["Si", 0.0014, 0.5067, 0.0786], ["Ge", 0.2432, 0.751, 0.0775], ["Si", 0.4977, 0.9985, 0.082], ["Ge", 0.7457, 0.2517, 0.0838], ["Si", 0.5054, 0.4994, 0.0783], ["Ge", 0.7494, 0.7391, 0.0791], ["Si", 0.127, 0.3771, 0.042], ["Ge", 0.3757, 0.1214, 0.0405], ["Si", 0.1057, 0.8799, 0.0376], ["Ge", 0.3799, 0.6263, 0.0375], ["Si", 0.6284, 0.3632, 0.0394], ["Ge", 0.8818, 0.1298, 0.0479], ["Si", 0.6114, 0.8646, 0.0442], ["Ge", 0.8784, 0.6235, 0.0313], ["Si", 0.0048, 0.2462, 0.0068], ["Ge", 0.207, 0.0381, 0.0009], ["Si", 0.9463, 0.8068, 0.9952], ["Ge", 0.253, 0.4935, 0.9977], ["Si", 0.5369, 0.2053, 0.0027], ["Ge", 0.7415, 0.004, 0.0149], ["Si", 0.4942, 0.7598, 0.9968], ["Ge", 0.7878, 0.4362, 0.9944], ["O", 0.0301, 0.0105, 0.7891], ["O", 0.1771, 0.1656, 0.8067], ["B", 0.3758, 0.3407, 0.6136], ["B", 0.5875, 0.6044, 0.58], ["O", 0.1318, 0.6156, 0.4196], ["B", 0.9291, 0.3335, 0.4563], ["O", 0.646, 0.2906, 0.8985], ["O", 0.1058, 0.1874, 0.5352], ["O", 0.2639, 0.999, 0.9545], ["B", 0.3231, 0.7244, 0.8894], ["B", 0.6885, 0.6379, 0.5168], ["O", 0.959, 0.0601, 0.5649], ["O", 0.9066, 0.7495, 0.8901], ["B", 0.3705, 0.5374, 0.5848], ["O", 0.8203, 0.2848, 0.4455], ["B", 0.6665, 0.6686, 0.6425], ["O", 0.3706, 0.0044, 0.8553], ["O", 0.3736, 0.9121, 0.4966], ["O", 0.3271, 0.1176, 0.4951], ["O", 0.5327, 0.4956, 0.448], ["O", 0.3125, 0.6178, 0.5613], ["B", 0.5612, 0.7413, 0.6952], ["O", 0.6998, 0.5893, 0.4804], ["O", 0.5161, 0.5362, 0.8364], ["B", 0.7618, 0.7386, 0.8202], ["O", 0.0617, 0.2079, 0.6009], ["O", 0.7265, 0.7181, 0.9249], ["O", 0.4388, 0.3454, 0.9053], ["O", 0.672, 0.6588, 0.6027], ["B", 0.5272, 0.261, 0.8961], ["B", 0.1186, 0.6967, 0.7821], ["O", 0.9798, 0.9287, 0.7272], ["O", 0.843, 0.82, 0.4402], ["O", 0.0136, 0.7333, 0.7021], ["O", 0.0593, 0.158, 0.6678], ["B", 0.8155, 0.4054, 0.8519], ["B", 0.7443, 0.4653, 0.666], ["O", 0.7885, 0.4164, 0.7], ["O", 0.2256, 0.7234, 0.767], ["O", 0.4153, 0.6945, 0.8654], ["B", 0.5017, 0.6067, 0.8681], ["O", 0.9107, 0.3769, 0.8287], ["O", 0.0469, 0.8813, 0.5418], ["B", 0.3956, 0.0261, 0.5098], ["O", 0.3658, 0.3145, 0.6522], ["O", 0.7093, 0.4258, 0.9493], ["B", 0.804, 0.3046, 0.6202], ["O", 0.9711, 0.4394, 0.4398], ["O", 0.0953, 0.1489, 0.9864], ["B", 0.7189, 0.7774, 0.7489], ["O", 0.4972, 0.1507, 0.8821], ["O", 0.2899, 0.8279, 0.6868], ["O", 0.7073, 0.7872, 0.7893], ["O", 0.089, 0.5828, 0.6612], ["O", 0.5686, 0.5941, 0.9012], ["B", 0.0637, 0.7823, 0.5185], ["O", 0.9086, 0.3294, 0.9827], ["O", 0.449, 0.6887, 0.6935], ["B", 0.0479, 0.6177, 0.697], ["B", 0.373, 0.9456, 0.9493], ["O", 0.0061, 0.9581, 0.4475], ["B", 0.3058, 0.9012, 0.8512], ["B", 0.332, 0.9119, 0.7122], ["B", 0.745, 0.8495, 0.531], ["O", 0.4476, 0.2683, 0.5915], ["O", 0.045, 0.536, 0.7276], ["B", 0.7509, 0.4441, 0.7369], ["O", 0.4708, 0.2525, 0.964], ["O", 0.1353, 0.6533, 0.5986], ["O", 0.738, 0.4021, 0.632], ["O", 0.1483, 0.1333, 0.4183], ["B", 0.6171, 0.6636, 0.9297], ["O", 0.7117, 0.4548, 0.838], ["B", 0.5933, 0.0042, 0.5458], ["B", 0.9489, 0.9548, 0.5452], ["O", 0.6698, 0.0744, 0.5668], ["B", 0.5949, 0.444, 0.8283], ["B", 0.372, 0.8812, 0.4582], ["O", 0.4356, 0.4126, 0.7562], ["O", 0.7647, 0.7298, 0.5265], ["O", 0.018, 0.1405, 0.7358], ["B", 0.679, 0.1976, 0.5672], ["B", 0.6256, 0.5783, 0.4493], ["O", 0.8238, 0.4326, 0.7682], ["B", 0.1702, 0.6325, 0.6363], ["O", 0.6427, 0.6491, 0.4173], ["O", 0.8585, 0.6585, 0.8175], ["O", 0.3585, 0.2626, 0.7983], ["B", 0.0899, 0.0836, 0.814], ["O", 0.64, 0.1077, 0.9896], ["B", 0.0472, 0.2074, 0.7042], ["B", 0.7849, 0.7422, 0.8905], ["O", 0.0841, 0.6492, 0.9066], ["O", 0.1812, 0.1969, 0.9029], ["O", 0.6296, 0.1146, 0.422], ["B", 0.9495, 0.8047, 0.729], ["B", 0.2723, 0.1903, 0.7831], ["O", 0.6351, 0.4808, 0.7452], ["B", 0.4464, 0.3412, 0.7886], ["B", 0.2838, 0.829, 0.7779], ["B", 0.3606, 0.1256, 0.718], ["O", 0.4365, 0.2166, 0.7089], ["O", 0.4876, 0.5543, 0.5963], ["O", 0.7729, 0.2445, 0.5873], ["O", 0.2913, 0.6518, 0.9201], ["B", 0.4344, 0.048, 0.8867], ["O", 0.5486, 0.3433, 0.8113], ["O", 0.0059, 0.7555, 0.7734], ["O", 0.3649, 0.0208, 0.6975], ["O", 0.2953, 0.794, 0.4461], ["O", 0.8387, 0.9276, 0.53], ["O", 0.5638, 0.6759, 0.9656], ["O", 0.9936, 0.2785, 0.4849], ["B", 0.4096, 0.3415, 0.9438], ["O", 0.4527, 0.94, 0.4339], ["O", 0.6162, 0.7667, 0.6599], ["O", 0.3622, 0.35, 0.4198], ["O", 0.3136, 0.4355, 0.5975], ["O", 0.0777, 0.6218, 0.8115], ["O", 0.0707, 0.3299, 0.7064], ["O", 0.268, 0.8657, 0.8153], ["O", 0.1522, 0.5772, 0.9677], ["O", 0.2123, 0.2937, 0.4886], ["B", 0.3423, 0.7215, 0.6763], ["O", 0.2699, 0.8336, 0.8832], ["B", 0.9669, 0.6745, 0.8031], ["O", 0.8245, 0.7779, 0.7302], ["B", 0.1247, 0.1392, 0.8788], ["O", 0.0057, 0.7737, 0.483], ["B", 0.1957, 0.6567, 0.5638], ["O", 0.1397, 0.6935, 0.53], ["O", 0.4097, 0.8593, 0.9758], ["B", 0.4387, 0.3111, 0.6836], ["O", 0.8399, 0.9049, 0.9873], ["O", 0.3313, 0.4171, 0.9607], ["B", 0.7266, 0.3716, 0.9138], ["O", 0.0295, 0.3778, 0.7723], ["O", 0.6032, 0.5922, 0.5407], ["O", 0.0635, 0.072, 0.8539], ["O", 0.7202, 0.7611, 0.8571], ["O", 0.5166, 0.4041, 0.6926], ["O", 0.2784, 0.1354, 0.7475], ["O", 0.6095, 0.7655, 0.7306], ["B", 0.0401, 0.1512, 0.5668], ["B", 0.3149, 0.2384, 0.5037], ["O", 0.9983, 0.7762, 0.9529], ["O", 0.448, 0.979, 0.92], ["O", 0.827, 0.3943, 0.8916], ["O", 0.2872, 0.6524, 0.6487], ["B", 0.9503, 0.8492, 0.4574], ["B", 0.4813, 0.2753, 0.5529], ["B", 0.1025, 0.2553, 0.5023], ["B", 0.049, 0.4137, 0.7343], ["B", 0.0095, 0.0238, 0.7493], ["B", 0.921, 0.3954, 0.7893], ["O", 0.9005, 0.2705, 0.6419], ["O", 0.3981, 0.3008, 0.5244], ["O", 0.4807, 0.049, 0.5375], ["O", 0.6282, 0.8921, 0.5336], ["B", 0.006, 0.2097, 0.6362], ["O", 0.3462, 0.8938, 0.7516], ["B", 0.177, 0.6247, 0.932], ["O", 0.7107, 0.583, 0.6673], ["B", 0.5296, 0.4352, 0.7311], ["B", 0.9936, 0.7238, 0.9169], ["O", 0.6014, 0.267, 0.5452]]}, "structure_after_r2scan": {"lattice_angstrom": [[11.106, 0.0, 0.0], [0.0, 11.106, 0.0], [0.0, 0.0, 34.321]], "sites_fractional": [["Si", 0.044, 0.0301, 0.4055], ["Ge", 0.2501, 0.2471, 0.3946], ["Si", 0.0283, 0.5197, 0.4037], ["Ge", 0.2327, 0.7303, 0.4026], ["Si", 0.5284, 0.0162, 0.4024], ["Ge", 0.7316, 0.2264, 0.4025], ["Si", 0.463, 0.4487, 0.4073], ["Ge", 0.7543, 0.7517, 0.3999], ["Si", 0.1207, 0.3802, 0.3613], ["Ge", 0.3877, 0.1181, 0.3616], ["Si", 0.1243, 0.8767, 0.3643], ["Ge", 0.3834, 0.6139, 0.3678], ["Si", 0.6144, 0.3681, 0.3654], ["Ge", 0.8867, 0.1211, 0.3662], ["Si", 0.6274, 0.8779, 0.3621], ["Ge", 0.8871, 0.6233, 0.3636], ["Si", 0.0, 0.2503, 0.3234], ["Ge", 0.2493, 0.9977, 0.323], ["Si", 0.0035, 0.7528, 0.3231], ["Ge", 0.2507, 0.5038, 0.323], ["Si", 0.5033, 0.2493, 0.3219], ["Ge", 0.7532, 0.0027, 0.3232], ["Si", 0.5016, 0.747, 0.325], ["Ge", 0.7455, 0.4983, 0.3255], ["Si", 0.1223, 0.125, 0.2831], ["Ge", 0.3778, 0.375, 0.2831], ["Si", 0.1223, 0.625, 0.2831], ["Ge", 0.3778, 0.875, 0.2831], ["Si", 0.6223, 0.125, 0.2831], ["Ge", 0.8778, 0.375, 0.2831], ["Si", 0.6223, 0.625, 0.2831], ["Ge", 0.8778, 0.875, 0.2831], ["Si", 0.0027, 0.0, 0.2427], ["Ge", 0.2472, 0.25, 0.2427], ["Si", 0.0027, 0.5, 0.2427], ["Ge", 0.2472, 0.75, 0.2427], ["Si", 0.5027, 0.0, 0.2427], ["Ge", 0.7472, 0.25, 0.2427], ["Si", 0.5027, 0.5, 0.2427], ["Ge", 0.7472, 0.75, 0.2427], ["Si", 0.1223, 0.375, 0.2022], ["Ge", 0.3778, 0.125, 0.2022], ["Si", 0.1223, 0.875, 0.2022], ["Ge", 0.3778, 0.625, 0.2022], ["Si", 0.6223, 0.375, 0.2022], ["Ge", 0.8778, 0.125, 0.2022], ["Si", 0.6223, 0.875, 0.2022], ["Ge", 0.8778, 0.625, 0.2022], ["Si", 0.0027, 0.25, 0.1618], ["Ge", 0.2472, 0.0, 0.1618], ["Si", 0.0027, 0.75, 0.1618], ["Ge", 0.2472, 0.5, 0.1618], ["Si", 0.5027, 0.25, 0.1618], ["Ge", 0.7472, 0.0, 0.1618], ["Si", 0.5027, 0.75, 0.1618], ["Ge", 0.7472, 0.5, 0.1618], ["Si", 0.1223, 0.125, 0.1213], ["Ge", 0.3778, 0.375, 0.1213], ["Si", 0.1223, 0.625, 0.1213], ["Ge", 0.3778, 0.875, 0.1213], ["Si", 0.6223, 0.125, 0.1213], ["Ge", 0.8778, 0.375, 0.1213], ["Si", 0.6223, 0.625, 0.1213], ["Ge", 0.8778, 0.875, 0.1213], ["Si", 0.0036, 0.9985, 0.0827], ["Ge", 0.2493, 0.2529, 0.0815], ["Si", 0.0033, 0.5083, 0.0786], ["Ge", 0.243, 0.7511, 0.0773], ["Si", 0.4963, 0.9991, 0.0826], ["Ge", 0.7466, 0.251, 0.0845], ["Si", 0.5053, 0.5, 0.079], ["Ge", 0.7493, 0.7406, 0.0798], ["Si", 0.1296, 0.3817, 0.0407], ["Ge", 0.3749, 0.1229, 0.0417], ["Si", 0.1057, 0.8804, 0.0362], ["Ge", 0.3827, 0.6265, 0.0372], ["Si", 0.6291, 0.3648, 0.0408], ["Ge", 0.8824, 0.1321, 0.0474], ["Si", 0.6137, 0.8686, 0.0449], ["Ge", 0.8797, 0.6276, 0.0323], ["Si", 0.0046, 0.2514, 0.0069], ["Ge", 0.2065, 0.0425, 0.0015], ["Si", 0.9441, 0.8071, 0.995], ["Ge", 0.2571, 0.4981, 0.9954], ["Si", 0.535, 0.2098, 0.0051], ["Ge", 0.7406, 0.0079, 0.0146], ["Si", 0.4945, 0.7662, 0.9988], ["Ge", 0.7902, 0.4436, 0.9988], ["O", 0.9627, 0.0763, 0.7861], ["O", 0.1155, 0.2184, 0.8076], ["B", 0.3544, 0.3748, 0.6069], ["B", 0.5698, 0.6453, 0.5823], ["O", 0.1247, 0.6184, 0.4199], ["B", 0.9104, 0.3445, 0.4541], ["O", 0.667, 0.2919, 0.9132], ["O", 0.0986, 0.2497, 0.5376], ["O", 0.2727, 0.0138, 0.9549], ["B", 0.3295, 0.7553, 0.8901], ["B", 0.6646, 0.6678, 0.517], ["O", 0.9403, 0.1091, 0.5481], ["O", 0.9088, 0.7447, 0.8875], ["B", 0.3523, 0.5865, 0.5868], ["O", 0.8029, 0.2941, 0.4439], ["B", 0.6501, 0.6942, 0.6444], ["O", 0.3878, 0.025, 0.8611], ["O", 0.3499, 0.94, 0.4935], ["O", 0.3061, 0.146, 0.4888], ["O", 0.527, 0.4977, 0.4475], ["O", 0.2928, 0.6709, 0.5655], ["B", 0.5318, 0.7707, 0.6967], ["O", 0.6773, 0.6061, 0.4832], ["O", 0.4942, 0.5589, 0.8382], ["B", 0.7503, 0.7484, 0.8186], ["O", 0.0425, 0.2002, 0.6007], ["O", 0.7288, 0.732, 0.9243], ["O", 0.4588, 0.341, 0.9069], ["O", 0.6607, 0.6905, 0.6047], ["B", 0.5528, 0.2579, 0.9044], ["B", 0.1067, 0.7346, 0.7909], ["O", 0.931, 0.9951, 0.7234], ["O", 0.8265, 0.8347, 0.4378], ["O", 0.976, 0.7986, 0.7034], ["O", 0.0274, 0.2087, 0.6683], ["B", 0.778, 0.4159, 0.8517], ["B", 0.7128, 0.4838, 0.6646], ["O", 0.7362, 0.4226, 0.6987], ["O", 0.2147, 0.7641, 0.7765], ["O", 0.4311, 0.7327, 0.8693], ["B", 0.5012, 0.6306, 0.8701], ["O", 0.8669, 0.3949, 0.8251], ["O", 0.0153, 0.9128, 0.5399], ["B", 0.3717, 0.055, 0.5051], ["O", 0.335, 0.33, 0.6434], ["O", 0.7242, 0.4637, 0.9521], ["B", 0.7807, 0.3403, 0.6136], ["O", 0.9544, 0.4482, 0.4372], ["O", 0.0957, 0.1534, 0.9868], ["B", 0.6848, 0.8109, 0.7503], ["O", 0.5323, 0.143, 0.893], ["O", 0.2567, 0.8637, 0.6848], ["O", 0.6846, 0.7992, 0.7901], ["O", 0.0464, 0.6454, 0.6623], ["O", 0.5722, 0.6057, 0.9013], ["B", 0.0375, 0.8109, 0.5183], ["O", 0.9056, 0.3352, 0.9837], ["O", 0.4174, 0.726, 0.6933], ["B", 0.9944, 0.6791, 0.6963], ["B", 0.3763, 0.9493, 0.953], ["O", 0.9948, 0.9668, 0.4454], ["B", 0.3077, 0.9357, 0.8526], ["B", 0.2848, 0.9532, 0.7102], ["B", 0.7178, 0.8846, 0.5272], ["O", 0.4264, 0.3096, 0.583], ["O", 0.9638, 0.5941, 0.7236], ["B", 0.6932, 0.4559, 0.7346], ["O", 0.4591, 0.2646, 0.9693], ["O", 0.1064, 0.6924, 0.5993], ["O", 0.7081, 0.4276, 0.6294], ["O", 0.142, 0.1346, 0.4161], ["B", 0.6201, 0.6771, 0.93], ["O", 0.6607, 0.4266, 0.8418], ["B", 0.5658, 0.0391, 0.5423], ["B", 0.9224, 0.9934, 0.5375], ["O", 0.6418, 0.1114, 0.5632], ["B", 0.5503, 0.453, 0.8283], ["B", 0.3593, 0.8929, 0.4568], ["O", 0.3803, 0.4648, 0.7527], ["O", 0.7378, 0.765, 0.5234], ["O", 0.9513, 0.2083, 0.7329], ["B", 0.6541, 0.2339, 0.5607], ["B", 0.6155, 0.5843, 0.4497], ["O", 0.7519, 0.4299, 0.768], ["B", 0.1363, 0.6764, 0.6375], ["O", 0.6404, 0.648, 0.4169], ["O", 0.8412, 0.6652, 0.811], ["O", 0.292, 0.3163, 0.793], ["B", 0.023, 0.1408, 0.8132], ["O", 0.6352, 0.1118, 0.99], ["B", 0.9948, 0.2688, 0.7014], ["B", 0.7869, 0.7484, 0.8896], ["O", 0.0939, 0.6623, 0.9053], ["O", 0.1031, 0.2328, 0.9061], ["O", 0.6239, 0.1134, 0.4209], ["B", 0.8984, 0.8762, 0.7213], ["B", 0.2056, 0.2391, 0.7815], ["O", 0.5838, 0.5114, 0.7395], ["B", 0.3867, 0.3873, 0.7839], ["B", 0.2636, 0.8775, 0.7803], ["B", 0.2854, 0.1698, 0.7167], ["O", 0.3547, 0.2668, 0.7085], ["O", 0.4671, 0.6073, 0.6001], ["O", 0.7479, 0.2832, 0.5805], ["O", 0.2985, 0.6818, 0.9207], ["B", 0.4565, 0.0479, 0.8933], ["O", 0.4898, 0.3736, 0.8054], ["O", 0.0016, 0.8061, 0.7915], ["O", 0.2946, 0.0669, 0.6955], ["O", 0.2844, 0.8021, 0.4463], ["O", 0.8096, 0.965, 0.525], ["O", 0.5641, 0.692, 0.9651], ["O", 0.9729, 0.2935, 0.4842], ["B", 0.4138, 0.3492, 0.9439], ["O", 0.4497, 0.9391, 0.4335], ["O", 0.5959, 0.7883, 0.6627], ["O", 0.3593, 0.3512, 0.4193], ["O", 0.2991, 0.4789, 0.595], ["O", 0.0622, 0.6268, 0.8055], ["O", 0.0114, 0.3922, 0.7013], ["O", 0.2642, 0.9325, 0.8155], ["O", 0.1617, 0.593, 0.9668], ["O", 0.1896, 0.3188, 0.481], ["B", 0.3101, 0.756, 0.6766], ["O", 0.2655, 0.8556, 0.8803], ["B", 0.956, 0.6945, 0.8044], ["O", 0.7842, 0.8406, 0.7301], ["B", 0.0494, 0.1834, 0.8797], ["O", 0.9806, 0.7906, 0.4836], ["B", 0.173, 0.6989, 0.5656], ["O", 0.1195, 0.7296, 0.5314], ["O", 0.3999, 0.8644, 0.9814], ["B", 0.3807, 0.3457, 0.6794], ["O", 0.8395, 0.907, 0.9875], ["O", 0.332, 0.4322, 0.9546], ["B", 0.7323, 0.3955, 0.919], ["O", 0.9655, 0.4333, 0.7668], ["O", 0.5812, 0.6293, 0.5432], ["O", 0.9904, 0.1247, 0.8521], ["O", 0.7209, 0.7714, 0.8565], ["O", 0.4575, 0.4391, 0.6886], ["O", 0.2063, 0.1739, 0.7474], ["O", 0.5748, 0.7944, 0.7329], ["B", 0.0252, 0.1857, 0.5617], ["B", 0.2946, 0.2676, 0.4959], ["O", 0.9891, 0.7737, 0.9519], ["O", 0.4588, 0.9692, 0.9245], ["O", 0.8098, 0.4289, 0.8899], ["O", 0.2536, 0.6815, 0.6508], ["B", 0.9324, 0.8629, 0.4555], ["B", 0.4598, 0.3122, 0.5443], ["B", 0.0852, 0.2883, 0.4998], ["B", 0.9806, 0.4726, 0.7296], ["B", 0.9498, 0.0919, 0.7466], ["B", 0.861, 0.4195, 0.7862], ["O", 0.8864, 0.316, 0.6317], ["O", 0.3759, 0.3334, 0.516], ["O", 0.4535, 0.0826, 0.5337], ["O", 0.6012, 0.9267, 0.5308], ["B", 0.9846, 0.2411, 0.6324], ["O", 0.308, 0.9378, 0.749], ["B", 0.1859, 0.6439, 0.9317], ["O", 0.6945, 0.605, 0.6681], ["B", 0.4735, 0.4746, 0.7268], ["B", 0.9949, 0.7253, 0.9155], ["O", 0.5798, 0.3006, 0.5369]]}, "definitions": "The barrier for holes is the channel's valence edge less the insulator's, and that for electrons is the insulator's conduction edge less the channel's. By our own rule, the glass's valence edge passes over one filled level for every 20 anions, which in oxides usually puts it 0.2 to 0.7 eV under the highest, and with nitrogen can put it further. Its conduction edge passes over up to as many empty levels that are spread over fewer than ten atoms.", "run_times": ["r²SCAN and HSE06 on the channel's crystal in our DFT code (8 atoms): 40 s on 16 vCPUs (AMD EPYC).", "melt, quench and vibrations of the glass with PET-MAD, 6 runs (130 atoms): 1,594 to 1,760 s each on 4 vCPUs (Intel Xeon).", "r²SCAN relaxation of the glass in our DFT code, 6 runs (130 atoms): 505 to 1,236 s each on 16 vCPUs (AMD EPYC, Intel Xeon).", "levels of the glass in our DFT code, once with HSE06 and twice with dielectric-dependent PBE0, 6 runs (130 atoms): 222 to 370 s each on 16 vCPUs (AMD EPYC, Intel Xeon).", "melt and quench of the insulator on the channel with PET-MAD, 10 runs (254 atoms): 621 to 2,424 s each on 16 vCPUs (AMD EPYC, Intel Xeon).", "r²SCAN relaxation of the stack in our DFT code, 10 runs (254 atoms): 143 to 361 s each on 16 vCPUs (AMD EPYC, Intel Xeon)."]}